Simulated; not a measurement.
{"formula": "Y2FeSn2", "space_group": "C2/m", "property": "relaxed structure and formation energy", "method": {"name": "r²SCAN", "program": "dft", "known_error": "On magnetic metals in our tests, it missed measured formation enthalpies by 0.08 eV per atom and volumes by 2% on average. Its competing phases and elements may have used any of our builds. Put on one zero, their energies agreed within 0.13 meV per atom in nine of ten, but about one magnetic run in fifty ended in another state."}, "notes": ["The values with spin–orbit coupling rest on a further run, with no atom moved and the spins started along c. All the others leave it out.", "The hull is built from a list of measured and predicted phases of these elements, in the same method. Most of those were relaxed by a learned potential and then loosely by DFT, which in a few left the potential's cell as it was.", "In our tests the cohesive energies of 22 transition metals missed by 0.4 eV per atom on average, and a compound carries its elements' errors in proportion.", "The states at the Fermi level are averaged over about 0.1 eV.", "A label such as Y1 counts that element's sites, in the structure's order.", "The formation energy is relative to hcp Y (ferromagnetic in r²SCAN, unlike the real metal; the moments lower that metal by about 40 meV per Y atom), ferromagnetic bcc Fe and grey Sn.", "Our list of phases has no other structure of this formula, so none was compared.", "r²SCAN puts the magnetic metals Cr, Fe and Co too low in energy beside many of their compounds, so one that has been made can seem unstable, most of all where that element is among its competing phases. In our tests, the formation energies of CoSb, Co₂P, Zr₂Co, HfCo₂, FeGe, FeSi and Cr₃Si lay about 0.1 to 0.2 eV per atom above measured ones, but those of Pt's alloys with Cr or Fe (CrPt₃, FePt, FePt₃ and Fe₃Pt) lay about as far below. r²SCAN puts grey tin, the reference for Sn, about 0.1 eV per atom too far below white tin, the metal (against the real difference in Mehl et al., arXiv:2010.07168). So a metal's formation energy can be about 0.1 eV too high for each Sn atom, as our fit to measured intermetallics also finds, with a wide scatter. That changes its energy above the hull only where elemental Sn is a competing phase.", "r²SCAN can give a metal moments that are too large, or that the real one lacks, and can choose the wrong order."], "caution": "Some of these results are doubtful; see the notes after them.", "values": {"formation_energy_eV_per_atom": -0.565, "energy_above_hull_meV_per_atom": 117, "cohesive_energy_eV_per_atom": 4.45, "band_gap_eV": 0.0, "states_at_fermi_level_per_eV_per_atom": 0.54, "unenhanced_sommerfeld_coefficient_mJ_per_K2_per_mol_of_atoms": 1.27, "density_g_per_cm3": 6.47, "volume_Å3_per_atom": 24.19, "magnetic_order": "antiferromagnetic", "kind_of_order_is_decided_in_this_method": true, "net_moment_μB_per_formula_unit": 0.0, "formation_energy_with_spin_orbit_eV_per_atom": -0.567, "band_gap_with_spin_orbit_eV": 0.0, "states_at_fermi_level_with_spin_orbit_per_eV_per_atom": 0.54, "dimensions_of_bonding": 3, "is_polar": false, "nearest_neighbours_Å": {"Fe–Sn": 2.59, "Y–Sn": 3.11}, "neighbours": {"Y1": "7 Sn at 3.11 to 3.41 Å, 4 Fe (2 at 3.15, 1 at 3.35 and 1 at 3.38 Å) and 4 Y (1 at 3.71, 1 at 3.82 and 2 at 3.98 Å)", "Y2": "6 Sn at 3.12 to 3.28 Å, 2 Fe at 3.42 Å and 6 Y at 3.66 to 3.99 Å", "Fe": "4 Sn (2 at 2.59, 1 at 2.68 and 1 at 2.72 Å) and 6 Y at 3.15 to 3.42 Å", "Sn1": "3 Fe (2 at 2.59 and 1 at 2.72 Å), 1 Sn at 3.05 Å and 6 Y at 3.12 to 3.41 Å", "Sn2": "1 Fe at 2.68 Å, 1 Sn at 2.98 Å and 7 Y at 3.11 to 3.28 Å"}, "shortest_distances_of_other_pairs_Å": {"Fe–Fe": 3.64}, "lowest_mixture_of_other_formulas": [{"formula": "YSn", "space_group": "Cmcm", "share_of_atoms": 0.8, "formation_energy_eV_per_atom": -0.853, "structure_is_by_analogy": true}, {"formula": "Fe", "share_of_atoms": 0.2}], "energy_above_that_mixture_meV_per_atom": 117}, "structure": {"cell": {"a": 11.165, "b": 4.488, "c": 10.927, "beta": 117.89}, "sites": [["Y", "4i", -0.0077, 0, 0.1659], ["Y", "4i", 0.184, 0, 0.6073], ["Fe", "4i", 0.2847, 0, 0.1437], ["Sn", "4i", 0.3453, 0, 0.9297], ["Sn", "4i", 0.4773, 0, 0.624]], "relaxed_in": "r²SCAN", "before_relaxation": {"source": "a guess, made by putting other elements into a known structure and scaling its cell", "space_group": "C2/m", "cell": {"a": 10.934, "b": 4.406, "c": 10.918, "beta": 115.34}, "sites": [["Y", "4i", 0.0031, 0, 0.1705], ["Y", "4i", 0.1857, 0, 0.6267], ["Fe", "4i", 0.2814, 0, 0.1714], ["Sn", "4i", 0.3432, 0, 0.9489], ["Sn", "4i", 0.4691, 0, 0.6165]]}}, "notes_on_the_results": {"notes": ["DFT reaches this structure both by itself and after a learned potential has taken the relaxation's first steps. No distortion of lower symmetry was looked for, except any that an order of spins or orbitals brings, so the crystal may be unstable against one.", "In its magnetic order, a distortion shifts atoms by up to 0.02 Å, which is averaged out in the structure that is given."]}, "run_times": {"relaxation_and_ground_state": ["The learned potential PET-OMat, first guess at the structure, which DFT may not use (10 atoms): 7 s on 4 vCPUs (Intel Xeon).", "r²SCAN single point, 4 runs (10 atoms): from 13 s (128 k-points, light settings) to 21 s (50 k-points, spin-polarised) on 4 vCPUs (AMD EPYC), summing to 69 s.", "r²SCAN single point, 62 runs (spin-polarised): from 9 s (10 atoms, 162 k-points, light settings) to 1.9 min (40 atoms, 144 k-points) on 16 vCPUs, summing to 40 min.", "r²SCAN relaxation, 12 runs (spin-polarised): from 19 s (10 atoms, 72 k-points, 6 steps) to 3.4 min (40 atoms, 50 k-points, 7 steps) on 16 vCPUs (AMD EPYC), summing to 17 min.", "r²SCAN single point with band energies (40 atoms, 144 k-points, bands at 90 k-points, spin-polarised): 4.3 min on 16 vCPUs (AMD EPYC).", "r²SCAN single point with density of states (40 atoms, 30 k-points, 240-point k-mesh for the density of states, spin-polarised): 3.3 min on 16 vCPUs (AMD EPYC).", "r²SCAN+SOC single point with density of states (40 atoms, 30 k-points, 240-point k-mesh for the density of states): 89 min on 16 vCPUs (AMD EPYC).", "Together these used 41 vCPU-hours."]}}